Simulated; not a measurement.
{"formula": "Y5ScN6", "space_group": "C2/m", "property": "point defect", "of": {"defect": "S on N's site", "site": ["N", "8j", 0.2443, 0.3375, 0.7455]}, "method": {"name": "r²SCAN supercell at one k-point, searched from several starting structures in PBEsol, corrected for its size, and set against HSE06's band edges", "program": "VASP 6.6.1, with our DFT code for the band edges and the permittivity, and pydefect 0.10.1 for the correction"}, "notes": ["Charges from +1 to −1 were calculated, in a supercell of 60 atoms whose images lie 9.7 Å apart. There, at one mean-value k-point, away from Γ, VASP relaxed eleven defect structures with PBEsol, and then, with r²SCAN, the best at each charge that the defect held. A relaxation stops, often at its first step in the second functional, once it is predicted to gain under 4 meV more in the first or 8 meV in the second, and that gain is counted. One that runs out of steps may have up to 50 meV left. The size correction (after Kumagai and Oba) uses a static permittivity of 94 to 135 by axis. Of two sites it is on the one that is lowest at a charge of +1, by 0.04 eV in PBEsol. Its other charges were started only there, and on another site its levels may differ.", "Only the nearest neighbours are listed, so longer bonds may be left out."], "caution": "Some of these results are doubtful; see the notes after them.", "structure": {"cell": {"a": 5.923, "b": 10.26, "c": 5.92, "beta": 109.47}, "sites": [["Y", "2a", 0, 0, 0], ["Y", "4g", 0, 0.335, 0], ["Y", "4h", 0, 0.1669, 0.5], ["Sc", "2d", 0, 0.5, 0.5], ["N", "4i", 0.2568, 0, 0.7452], ["N", "8j", 0.2443, 0.3375, 0.7455]], "relaxed_in": "r²SCAN", "starting_structure": "a calculated one from the Alexandria database"}, "values": {"host_band_gap_eV": 1.07, "stable_charges": [1, 0], "transition_levels": [{"charges": "+1/0", "above_valence_band_eV": 1.07, "below_conduction_band_eV": 0.0, "kind": "shallow donor"}], "formation_energy_with_fermi_level_at_valence_band_top_eV": {"+1": -0.58, "0": 0.49}, "formation_energy_with_fermi_level_in_mid_gap_eV": -0.04, "growth_for_these_energies": {"favours_the_defect": "most", "chemical_potentials_from_elements_at_0_K_eV": {"S": -4.54, "N": -3.92}, "in_equilibrium_with": ["the phases into which the crystal would decompose, in its place", "solid YN from the Materials Project", "solid Y₃N₂S from OQMD"]}}, "ground_state": {"method": "r²SCAN", "program": "our DFT code", "energy_above_hull_meV_per_atom": 35, "magnetic_order": "none"}, "notes_on_the_results": {"notes": ["Aligned by the mean electrostatic potential, HSE06's valence-band top lies 0.47 eV below r²SCAN's, and its conduction-band bottom 0.05 eV above r²SCAN's, whose gap is 0.55 eV with the supercell's settings. Unless it is said below, a deep level stays put while those edges move, so its depth changes by that edge's shift.", "The level (+1/0) is shallow: no deeper state of its electron was found by a search that began in PBEsol, and a hydrogen-like model with a calculated band mass of 0.23 free-electron masses binds it by under 0.01 eV.", "At a charge of +1, it has 1 Sc at 2.52 Å and 5 Y at 2.58 to 2.65 Å, where N had 1 Sc at 2.36 Å and 5 Y at 2.41 to 2.49 Å.", "These energies put the crystal 35 meV per atom above its competing phases of other formulas, so it is taken as level with them, which narrows the chemical potentials' range or fixes them.", "At a charge of −1 the extra electrons spread widely from each of the search's usual starting structures that settled in PBEsol, whose conduction band lies too low. So four distorted starting structures were relaxed again at a k-point where that band lies 0.83 eV higher. None gave a settled structure with those electrons localised in the gap. A DX centre isn't ruled out.", "N₂ is taken as no richer than at 1000 K and 1 bar, and all else is at 0 K. With the Fermi level less than 0.58 eV above the valence-band top its energy is below zero, so it would form until it had pushed the Fermi level back.", "The remaining notes are on the crystal's structure and ground state.", "At its size, the gap in r²SCAN is typically 20 to 40% too narrow, by our tests, and can be under half the real one."], "on_the_method": {"known_error": "Twenty donors' levels were 0.15 eV from measured ones on average, but the seven deeper than 0.1 eV were 0.4 off and the worst 1.4; formation energies were 0.5 eV off for Schottky and Frenkel pairs, nearly all in halides, and a like calculation of neutral oxygen vacancies was 0.8 eV off."}}, "run_times": {"this_property": ["Our DFT code, r²SCAN single point (12 atoms, 4×4×4 k-mesh): 7 s on 4 vCPUs (AMD EPYC).", "Our DFT code, HSE06 single point with band energies (12 atoms, 100 k-points, bands at 5 k-points): 63 s on 16 vCPUs (AMD EPYC).", "Our DFT code, r²SCAN single point with band energies (12 atoms, 5×5×5 k-mesh, bands at 4 k-points): 13 s on 4 vCPUs (AMD EPYC).", "Our DFT code, r²SCAN DFPT Γ-point phonons, permittivity and Born charges with their ground state (12 atoms, 135 k-points, 525-point k-mesh for the density and further k-points of its own for the field's response): 1.7 min on 16 vCPUs (AMD EPYC).", "pydefect, finite-size charge corrections, 10 runs: 2 s each on 4 vCPUs (Intel Xeon), summing to 20 s.", "Its runs, timed or not, include those on the perfect crystal, and any on an element, but not those behind its hull of competing phases."]}}